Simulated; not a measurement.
{"formula": "CoRu3", "space_group": "P-6m2", "property": "core-level shift in X-ray photoemission", "of": {"line": "Ru 3d", "reference": "ruthenium, in space group 194"}, "method": {"name": "r²SCAN without spin–orbit coupling, with a core electron lifted to the Fermi level on one atom in a supercell of 36 atoms, and the valence electrons relaxed (ΔSCF). Our own script subtracts the reference crystal's result", "program": "VASP 6.6.1", "known_error": "Our only tests on magnets were ten lines of Fe, Co, Ni, NiO, Co₃Sn₂S₂, CuBi₂O₄ and VN (to which r²SCAN gives moments), of which divalent Cu's lay 1.5 eV below the measured one, and the others from 0.7 below to 0.4 above, while in ionic oxides without moments most lines were about 1 eV too high."}, "notes": ["The sites of Ru are numbered as the structure lists them, and a value without a site is the mean over its atoms.", "A positive shift is a higher binding energy than the reference's. The initial-state part is from the level's depth in the ground state, and the screening part is positive where the hole is screened less well than in the reference. Satellites, vibrations and surfaces are left out.", "The level's depth is from the crystal's own cell, and the screening part from two runs of the supercell with the same settings, with the hole and without. There the hole's atom is a species of its own, and the others may have softer PAW files.", "The reference was calculated at its measured structure.", "The remaining notes are on the crystal's structure and ground state.", "r²SCAN puts the magnetic metals Cr, Fe and Co too low in energy beside many of their compounds, so one that has been made can seem unstable, most of all where that element is among its competing phases.", "r²SCAN can give a metal moments that are too large, or that the real one lacks, and can choose the wrong order."], "values": {"binding_energy_from_the_fermi_level_eV": 279.96, "binding_energy_shift_eV": -0.04, "initial_state_part_eV": -0.04, "screening_part_eV": 0.0, "binding_energy_from_the_fermi_level_by_site_eV": {"Ru1": 280.11, "Ru2": 279.88}, "binding_energy_shift_by_site_eV": {"Ru1": 0.11, "Ru2": -0.12}, "initial_state_part_by_site_eV": {"Ru1": 0.09, "Ru2": -0.1}, "screening_part_by_site_eV": {"Ru1": 0.02, "Ru2": -0.01}, "counted_from": "the Fermi level", "reference_counted_from": "the Fermi level"}, "structure": {"cell": {"a": 2.677, "c": 8.337}, "sites": [["Co", "1a", 0, 0, 0], ["Ru", "1b", 0, 0, 0.5], ["Ru", "2h", "1/3", "2/3", 0.2462]], "relaxed_in": "r²SCAN", "starting_structure": "an ordered model of a disordered alloy, made by putting other elements into a structure from the Materials Project or the Crystallography Open Database and relaxing it with the learned potential PET-OMat"}, "ground_state": {"method": "r²SCAN", "program": "our DFT code", "energy_above_hull_meV_per_atom": 108, "magnetic_order": "ferromagnetic"}, "notes_on_the_results": {"notes": ["The spins were started in the crystal's ferromagnetic order. The reference, ruthenium, is calculated with no moments allowed, so any shift includes what the moments themselves do."]}, "run_times": {"this_property": ["VASP, r²SCAN ground state with its core levels, 2 runs: 35 s (2 atoms, 9,216 k-points) and 8.2 min (4 atoms, 5,000 k-points, spin-polarised) on 16 vCPUs (AMD EPYC).", "VASP, r²SCAN ΔSCF core-level binding energy from a ground state and a core-hole run, 3 runs (36 atoms, 4×4×4 k-mesh): from 7.2 min to 12 min (spin-polarised) on 16 vCPUs (AMD EPYC), summing to 32 min.", "Together these used 11 vCPU-hours.", "Its runs, timed or not, include those on its reference."]}}